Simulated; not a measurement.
{"formula": "YSc5In6", "space_group": "Immm", "property": "surface energy and work function", "of": {"face": "(0 0 1)", "terminations": ["Sc2In2, with Sc2In2 at 2.24 Å beneath it as cut", "YScIn2, with Sc2In2 at 2.32 Å beneath it as cut"]}, "method": {"name": "r²SCAN on a slab", "program": "dft", "known_error": "In our r²SCAN tests on four faces of Fe and Ni, work functions were 0.25 to 1.0 eV too low, and Fe's mean surface energy matched measurement; other magnets' are untested."}, "notes": ["The slab was started in the crystal's magnetic order, and no other was tried at the face.", "The surface stress is rough: in our test on one face of a metal, it went from 0.8 to 1.9 N/m with the mesh and the thickness.", "The moments are sizes, for each element's outermost atoms, however deep those lie. Each is within a sphere whose radius is about 0.4 of its atom's shortest bond, so a change in that bond at the face changes the value by that alone.", "The slab's two sides differ, so its energy and stress are their means, and any pair of numbers is in the order of the terminations.", "The slab is bare and stoichiometric. A learned potential (PET-OMat) chose its cut and starting positions, from which r²SCAN relaxed it, with its middle held. A reconstruction may have been missed, and no other thickness was tried.", "The remaining notes are on the crystal's structure and ground state.", "r²SCAN can give a metal moments that are too large, or that the real one lacks, and can choose the wrong order."], "structure": {"cell": {"a": 4.576, "b": 8.772, "c": 13.745}, "sites": [["Y", "2a", 0, 0, 0], ["Sc", "2d", 0.5, 0, 0.5], ["Sc", "4i", 0, 0, 0.3328], ["Sc", "4j", 0.5, 0, 0.1701], ["In", "4h", 0, 0.2447, 0.5], ["In", "8l", 0, 0.2525, 0.1685]], "relaxed_in": "r²SCAN", "starting_structure": "a calculated one from the Alexandria database", "slab": {"atoms": 24, "thickness_A": 13.7, "surface_cell": {"a": 4.58, "b": 8.77, "gamma": 90.0}}}, "values": {"mean_surface_energy_J_per_m2": 1.0, "work_function_eV": [3.82, 3.57], "mean_tensile_surface_stress_averaged_over_directions_N_per_m": 2.0, "outer_atoms_move_out_from_slab_middle_A": [{"Sc": 0.03, "In": 0.02}, {"Y": 0.2, "Sc": -0.05, "In": -0.05}], "moment_within_spheres_of_topmost_atoms_μB": [{"Sc": 0.12}, {"Sc": 0.06}], "their_moment_within_spheres_in_the_crystal_μB": [{"Sc": 0.41}, {"Sc": 0.39}]}, "ground_state": {"method": "r²SCAN", "program": "dft", "energy_above_hull_meV_per_atom": 11, "magnetic_order": "antiferromagnetic"}, "notes_on_the_results": {"notes": ["The cut breaks 14.9 Sc–In (3.14 to 3.24 Å), 10.0 In–In (3.26 Å), 5.0 Sc–Sc (3.24 Å), 5.0 Y–In (3.20 Å) and 5.0 Y–Sc (3.27 Å) bonds per nm², for the two new faces together."]}, "run_times": {"this_property": ["The learned potential PET-OMat, first guess at the structure, which DFT may not use (24 atoms): 8 s on 4 vCPUs (AMD EPYC).", "The learned potential PET-OMat, screening and relaxations of candidate slabs, 3 runs (at most 96 atoms): from 39 s (1 face) to 2.9 min (15 faces) on 16 vCPUs (AMD EPYC), summing to 5.0 min.", "r²SCAN relaxation in a fixed cell, 4 runs (spin-polarised, cell with vacuum): from 2.6 min (24 atoms, 40 k-points, 4 steps) to 8.5 min (48 atoms, 24 k-points, 5 steps) on 16 vCPUs (Intel Xeon), summing to 24 min.", "r²SCAN single point, 7 runs (spin-polarised): from 88 s (24 atoms, 420 k-points) to 13 min (48 atoms, 48 k-points, cell with vacuum) on 16 vCPUs (Intel Xeon), summing to 52 min.", "Together these used 22 vCPU-hours.", "These runs were for 4 cuts of its faces together."]}}